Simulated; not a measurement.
{"formula": "BaGd2S4", "space_group": "Pnma", "property": "refractive index and optical absorption", "method": {"name": "r²SCAN+rVV10 by independent particles, moved to HSE06's gap, without excitons, local fields, phonons or spin–orbit coupling", "program": "dft", "known_error": "We have no test on magnets, and in our tests on 54 other crystals with direct gaps over 1.2 eV, it missed the refractive index measured below the gap by 3% on average."}, "notes": ["In a magnet one shift for all transitions is crude, and those within an ion's own shell, which colour many such crystals, are missing. r²SCAN+rVV10 misplaces the f levels of Gd, so the transitions from or to them are unreliable.", "The onsets share the error of HSE06's gap. In our tests on 150 semiconductors to which it gave 1 to 4 eV, HSE06 missed the measured gap by 0.3 eV on average, and was up to about 1 eV too narrow in ionic ones.", "The remaining notes are on the crystal's structure and ground state.", "The gap in r²SCAN+rVV10 is typically 20 to 30% too narrow, by our tests.", "r²SCAN+rVV10 can choose the wrong magnetic order, or give one to a crystal that really has none."], "caution": "The crystal's structure or ground state is in some doubt; see the notes after the results.", "structure": {"cell": {"a": 12.236, "b": 4.077, "c": 14.593}, "sites": [["Ba", "4c", 0.2442, 0.25, 0.1605], ["Gd", "4c", 0.0717, 0.25, 0.3919], ["Gd", "4c", 0.0777, 0.25, 0.8972], ["S", "4c", 0.0798, 0.25, 0.5786], ["S", "4c", 0.2908, 0.25, 0.8318], ["S", "4c", 0.3725, 0.25, 0.5224], ["S", "4c", 0.4804, 0.25, 0.2827]], "relaxed_in": "r²SCAN+rVV10", "starting_structure": "a calculated one from the Materials Project"}, "values": {"refractive_index_at_long_wavelengths": 2.37, "electronic_permittivity": 5.64, "refractive_index_at_589_nm": 2.51, "refractive_index_at_589_nm_by_polarisation": {"along a": 2.47, "along b": 2.53, "along c": 2.52}, "birefringence_at_long_wavelengths": 0.052, "birefringence_at_589_nm": 0.067, "abbe_number": null, "onset_of_direct_absorption_at_1_per_μm_eV": 3.19, "onset_above_band_gap_eV": 0.58, "onset_of_direct_absorption_at_10_per_μm_eV": 3.78, "direct_absorption_at_589_nm_per_μm": 0, "efficiency_of_an_ideal_solar_cell_0.5_μm_thick_by_direct_absorption_percent": 3.2}, "ground_state": {"method": "r²SCAN+rVV10", "program": "dft", "energy_above_hull_meV_per_atom": 0, "magnetic_order": "antiferromagnetic", "kind_of_order_is_decided_in_this_method": false}, "notes_on_the_results": {"notes": ["Every transition is moved up by 0.55 eV, which makes the least direct gap 2.62 eV, as in HSE06. That is also its band gap.", "The transition across r²SCAN+rVV10's least direct gap, at Γ, is forbidden or nearly so: its Kane energy 2|p|²/m is under 0.01 eV. The first transition at that point whose mean Kane energy is 1 eV or more lies 0.92 eV higher.", "Direct absorption that is under 1 per μm, but can still matter in a thick piece, begins at the least direct gap of 2.62 eV.", "Some polarisation reaches 1 per μm at 3.11 eV, and at 3.26 eV all of them do, a spread of 0.15 eV. By axis, it is first reached at 3.19 eV along a, 3.26 eV along b and 3.11 eV along c.", "Up to 10 eV, the mean ε₂, smoothed by 0.1 eV, has peaks of 7.5 at 4.8 eV and 7.9 at 7.2 eV.", "The mean index rises by 0.1138 from 656 to 486 nm, for an Abbe number of 13.3, which doesn't count, since the crystal absorbs at or near those wavelengths.", "Sunlight (AM1.5G) offers 4.9 mA/cm² above the band gap of 2.62 eV, of which a film 500 nm thick on a mirror, with no reflection at its front, absorbs 1.5. With only the radiative loss of a perfect absorber with that gap, a film's efficiency would be 3.2%.", "The remaining notes are on the crystal's structure and ground state.", "The magnetic order is undecided, since the lowest states are too close to rank with confidence.", "The gap depends on the order: in r²SCAN+rVV10 and on the same k-points, another state, with a net moment of 3.5 μB per formula unit, has a gap that is 0.06 eV narrower."]}, "run_times": {"this_property": ["HSE06 single point with band energies (28 atoms, 12 k-points, bands at 2 k-points, spin-polarised): 1.7 min on 32 vCPUs (AMD EPYC).", "r²SCAN+rVV10 single point with independent-particle optics (28 atoms, 72 k-points, 387 bands, k·p interpolation between the k-points, spin-polarised): 6.7 min on 16 vCPUs (AMD EPYC).", "r²SCAN+rVV10 single point with independent-particle optics (28 atoms, 72 k-points, 1 k-point for the optics, 166 empty bands, spin-polarised): 5.5 min on 16 vCPUs (AMD EPYC).", "Together these used 4.2 vCPU-hours."]}}